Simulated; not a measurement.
{"formula": "Nb2V4Ga3C3", "space_group": "C2/c", "property": "Bader charges", "method": {"name": "r²SCAN, with Bader's analysis of the density", "program": "our DFT code", "known_error": "In our tests on over 100 crystals, our DFT code's and VASP's mean charges of an element differed by 0.01 e in the median, and by about 0.3 e at most, in perchlorates, where our DFT code's match a calculation with all the electrons."}, "notes": ["A Bader charge is not an oxidation state: in a salt it's usually smaller, and in an alloy it also counts how the atoms share the space.", "Our own script averages the atoms' charges, and gives any maximum of the density on a bond between two like atoms of a non-metal or metalloid to those atoms.", "Electrons between the atoms, as in an electride, count as an atom's unless the density has a maximum there."], "values": {"mean_charges_e": {"Nb": 1.34, "V": 1.2, "Ga": -0.68, "C": -1.82}, "mean_basin_volumes_Å3": {"Nb": 13.5, "V": 9.4, "Ga": 17.9, "C": 10.7}}, "structure": {"cell": {"a": 8.998, "b": 5.197, "c": 13.251, "beta": 103.21}, "sites": [["Nb", "8f", 0.0486, 0.0822, 0.9006], ["V", "8f", 0.1111, 0.4145, 0.082], ["V", "8f", 0.2235, 0.418, 0.418], ["Ga", "4e", 0, 0.5231, 0.25], ["Ga", "8f", 0.197, 0.1133, 0.2507], ["C", "4c", 0.25, 0.25, 0], ["C", "8f", 0.0846, 0.2537, 0.4999]], "relaxed_in": "r²SCAN", "starting_structure": "a calculated one from the Open Quantum Materials Database"}, "ground_state": {"method": "r²SCAN", "program": "our DFT code", "energy_above_hull_meV_per_atom": 3, "magnetic_order": "none"}, "run_times": {"this_property": ["Our DFT code, r²SCAN single point with Bader charges (24 atoms, 297 k-points): 35 s on 16 vCPUs (AMD EPYC)."]}}